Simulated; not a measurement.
{"formula": "BaAl2O4", "space_group": "P6_322", "property": "band gap", "method": {"name": "HSE06, without phonons or spin–orbit coupling, but for the values that name the coupling", "program": "dft"}, "notes": ["HSE06's band edges were sought on its k-mesh, at points where the ground state's bands lie at or near their edges, and where its own levels pointed to a narrower gap. So a place that symmetry doesn't fix is usually taken from those bands, and is only rough.", "Coordinates of k are in the reciprocal axes of the conventional cell."], "values": {"band_gap_eV": 5.61, "gap_type": "indirect", "valence_top_at": "K", "conduction_bottom_at": "Γ", "least_direct_gap_eV": 5.77, "least_direct_gap_at": "near k = (0, 0, 0.07)", "band_gap_with_spin_orbit_eV": 5.61}, "measured": ["Measured on BaAl2O4 (P63): band gap 5.8 eV (approximate).", "Measured on BaAl2O4 (P63): optical gap 6.5 eV (roughly, at 10 K, by ultraviolet excitation spectroscopy, on a powder)."], "structure": {"cell": {"a": 5.203, "c": 8.894}, "sites": [["Ba", "2b", 0, 0, 0.25], ["Al", "4f", "1/3", "2/3", 0.0541], ["O", "2c", "1/3", "2/3", 0.25], ["O", "6g", 0.6463, 0, 0]], "relaxed_in": "r²SCAN", "starting_structure": "a calculated one from the Materials Project"}, "ground_state": {"method": "r²SCAN", "program": "dft", "energy_above_hull_meV_per_atom": 0, "band_gap_eV": 4.54, "magnetic_order": "none"}, "notes_on_the_results": {"notes": ["Spin–orbit coupling doesn't change the gap in r²SCAN on this structure, and so is taken not to change HSE06's."], "on_the_method": {"known_error": "In our tests on crystals other than halides to which it gave 4 to 6 eV, HSE06 missed 14 measured band gaps by 0.4 eV on average, nearly always too narrow, and 28 edges of absorption by as much, either way."}}, "run_times": {"this_property": ["HSE06 single point with band energies (14 atoms, 48 k-points, bands at 3 k-points): 83 s on 16 vCPUs (Intel Xeon).", "r²SCAN+SOC single point with band energies (14 atoms, 75 k-points, with a search for the band edges): 42 s on 16 vCPUs (AMD EPYC).", "Together these used 33 vCPU-minutes.", "Of these, the runs added for a study of the band edges with spin–orbit coupling used 11 vCPU-minutes."]}}